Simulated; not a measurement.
{"formula": "YAlO3", "space_group": "Pnma", "property": "the electronic and static permittivities, Born charges and optical vibrations at Γ", "method": {"name": "the dielectric response, starting from the crystal as relaxed in revPBE+D3", "program": "our DFT code", "run_in": "revPBE+D3", "as_run": ["Our DFT code calculated the response to a field and the vibrations at Γ by perturbation theory in revPBE+D3, for the relaxed crystal."], "by_quantity": ["birefringence: revPBE+D3, of the electrons alone, at long wavelengths; in size", "refractive index: revPBE+D3, of the electrons alone, at long wavelengths"], "in_general": "Perturbation theory gives the electronic permittivity and, except in most magnets, the Born charges. Where it can't take the ground state's functional, another stands in. Harmonic vibrations give the ions' part. Against measurements, r²SCAN's electronic permittivity was typically 5% off (HSE06's 2%), at worst 31% high or 66% low, and the top frequency 3%. Across 120 crystals, r²SCAN's static permittivity was typically 4% off below 20, and 21% above. Our DFT code gives the electrons' response and force constants. A repeat uses VASP. Our own scripts take slopes where runs give only forces or Berry phases, impose symmetry and sum rules, find the modes, and apply Gonze and Lee's formulas."}, "notes": ["Our DFT code calculated the response to a field and the vibrations at Γ by perturbation theory in revPBE+D3, for the relaxed crystal."], "structure": {"cell": {"a": 5.337, "b": 7.389, "c": 5.18}, "sites": [["Y", "4c", 0.0542, 0.25, 0.4872], ["Al", "4a", 0, 0, 0], ["O", "4c", 0.4776, 0.25, 0.5869], ["O", "8d", 0.2053, 0.5456, 0.7047]], "relaxed_in": "revPBE+D3", "starting_structure": "a calculated one from the Materials Project"}, "values": {"electronic_permittivity": 4.1, "static_permittivity": 17.1, "refractive_index": 2.025, "birefringence": 0.036, "lowest_optical_vibration_at_Γ_in_cm⁻¹": 129, "highest_vibration_at_Γ_without_the_longitudinal_shift_in_cm⁻¹": 724, "highest_vibration_at_Γ_with_the_longitudinal_shift_in_cm⁻¹": 749}, "notes_on_the_results": {"notes": ["Electronic permittivity ε∞, with the ions held: 4.10 along a, 4.03 along b and 4.17 along c, with a mean of 4.10. Well below the gap and above the vibrations, the mean gives a refractive index of 2.025, and the birefringence is 0.036.", "Born charges in e, as means over directions: Y +3.89, Al +2.97, O1 −2.29 (principal values −2.57, −2.34 and −1.97), O2 −2.28.", "Static permittivity, with the ions free and the cell held: 16.5 along a, 16.9 along b and 17.9 along c, with a mean of 17.1. Of the 13.0 that the ions add to the mean, 2.73 comes from the vibration at 232 cm⁻¹ (kinetic energy 45% O, 41% Y and 14% Al), 2.68 from that at 221 cm⁻¹ (54% O, 35% Y and 10% Al) and 2.12 from that at 250 cm⁻¹ (46% Y, 38% O and 16% Al). The lowest vibration that adds 0.1 or more is at 161 cm⁻¹ (83% Y and 12% Al), and adds 0.21. The polar vibrations' mean frequency, weighted by what each adds and taken over inverse squares, is 269 cm⁻¹.", "Optical vibrations at Γ, without the longitudinal shift, run from 129 to 724 cm⁻¹, and number 57. The lowest one's kinetic energy is 88% Y, and the highest one's 100% O. With the field that a long polar wave brings, the highest frequency in any direction is 749 cm⁻¹, and that vibration's kinetic energy is 63% O and 33% Al."]}, "run_times": {"this_calculation": ["Our DFT code, revPBE+D3 DFPT Γ-point phonons, permittivity and Born charges with their ground state (20 atoms, 54 k-points, 54-point k-mesh for the density and further k-points of its own for the field's response): 24 s on 16 vCPUs (Intel Xeon)."]}}